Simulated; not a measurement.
{"step": "Mo(PhEt)2* → Mo(cyclo[C(CHCH3)CHCHCHCHCH])(PhEt)* + H*", "covered_by": "PhEt*, 2 in the cell, or 1.1 a nm²", "abbreviations": {"PhEt": "ethylbenzene, C8H10"}, "face": "Mo(110)", "about": "Part of a network of reactions for the thermal atomic layer deposition of Mo on itself. The slab was cut from the crystal at rev-vdW-DF2's lattice (a = 3.149 Å), and is 6.7 Å thick, with its lowest 50% of atoms held. In rev-vdW-DF2's tests of this slab with Cl, CO and an adatom, a finer k-mesh than the energies' moved an energy of adsorption by up to 0.03 eV (1.5%), a wider cell (where the site was the same) by 0.02 eV (0.8%), and more held layers by 0.02 eV (0.9%), where the percentages are of those energies' mean size. ", "method": "Plane-wave PAW DFT in our DFT code. rev-vdW-DF2 made the structures and vibrations, from starts that learned potentials proposed, and r²SCAN+rVV10, optB88-vdW and RPBE are single points on those structures. optB88-vdW is close kin to rev-vdW-DF2, so their agreement shows little. RPBE has no dispersion, so it binds large fragments too weakly, to the slab and to each other. A star marks what is adsorbed. Energies are electronic, with no zero-point energy unless they say so. PET-MAD ran with D3 dispersion. The slab is Mo100, with its lowest 50 atoms held, in a cell of 1.75 nm² by 27.5 Å, with a dipole correction. Its k-mesh is 2×2 shifted for structures and 3×3 for energies, which are extrapolated from a Gaussian smearing of 0.2 eV. Each energy had a search for lower electronic states. rev-vdW-DF2's also tested for a magnet, and the other methods have spin only where it found one. In a bond or a structure the slab's atoms are marked (s) and the layer's (l), and z is from the slab's highest atom under the layer alone. Atoms count as bonded within 1.22 times the sum of their covalent radii plus 0.1 Å, and hollows of different stacking aren't told apart. Wavenumbers are with the slab held still, so by the reduced mass the stretch of a bond to one of its atoms is too low, by up to about half where that atom is much the lighter. The layer is held still too, so the stretch of a heavy atom's bond to one of its light atoms can be several times too low. The layer's copies are spectators, and whatever the equation names is added to them. Every structure has that same count, which stay whole on the slab but are arranged anew, and its energy is taken against the layer alone, as its own search arranged it, which needn't be the lowest way. What is added can squeeze the spectators into the rest of a small cell, which can cost more than on a wide face at this coverage. Only a metal atom that is added, bare or in a complex, may bond to spectators, and not if one of its ligands is their like. Any other bond to one counts as another species, and so as another step. Whether such a layer would form, or last at a process's temperature, isn't tested here. Each reactant and product is at its lowest found, in a cell of its own with the whole layer. But Mo(PhEt)2* was sought by landing the free molecule, so a lower form may lie behind a barrier. A path may pass through such a form, and the values still count from the given one.", "the_layer_alone_in_rev-vdW-DF2": {"copies_by_their_bonds": {"C to 1 Mo (×3); C to 2 Mo (×2); C to 3 Mo": 2}}, "search": "The learned potential PET-MAD began 18 scans and 40 guesses with the bonds half made, tried tops in 64 further arrangements of the spectators, and refined the lowest. DFT tried 3 of its lowest paths, and a lower one may exist. Moves between sites, of the spectators too, are taken to be faster than the step.", "known_errors": ["Against 15 barriers of small molecules on Ru, Rh, Ir and NiAl, derived from measurements (three are those of functionals that match molecular beams, one of them RPBE), the mean absolute error was 0.41 eV (46% of the mean size) in rev-vdW-DF2, 0.50 (55%) in r²SCAN+rVV10, 0.35 (39%) in optB88-vdW and 0.16 (18%) in RPBE. On average rev-vdW-DF2 put the 7 from the gas 0.56 eV (77%) too low, the 5 splittings on the surface 0.29 eV (31%) too low and the 3 recombinations 0.28 eV (22%) too high. In rev-vdW-DF2, 29 differences between them of over 0.2 eV (0.87 on average) were 58% off, and 86% had the right sign. So rev-vdW-DF2 missed our pass mark (0.2 eV and 25%, with differences under 50% off and 85% right in sign). RPBE met it. Trends between faces are barely tested. No measured case had a halogen, a precursor or a large ligand, or was on Mo or a silicide.", "In all 26 whole reactions that were checked against tabulated enthalpies (of metal halides, carbonyls and RuO₄), all four methods put the way from the gaseous precursor to the film too far uphill, by a mean 1.6 to 1.9 eV a molecule (47% to 57% of the mean size). Their spread doesn't show this error, and how it's shared among the steps is unknown.", "That check is of clean faces. Among spectators only two values were checked, water's binding among O on Ru and CO's barrier to burning among O on Rh (with 0.44 of a layer, against the measured 0.5), and the mean absolute error was 0.18 eV (20% of the mean size) in rev-vdW-DF2, 0.33 (37%) in r²SCAN+rVV10, 0.18 (21%) in optB88-vdW and 0.27 (30%) in RPBE. These are too few for a pass.", "A lower arrangement may exist. A fragment that is no step's reactant has seldom had such a start.", "Of 161 random states and tops on covered faces, a search twice as long from another seed found one lower by over 0.1 eV for 29 (18%), by 1.12 eV at most, and only a higher one for 25. It found one for 1 of the 2 that had none.", "In 14 random cases with no spin in the narrower cells, VASP's r²SCAN+rVV10 gave the saddles' heights over their two ends within 0.008 eV of this program's on average (1.0% of their mean size), and 0.04 eV at worst."], "outcome": "The top is a saddle that was converged on DFT's forces, with a negative curvature along its mode. DFT relaxations from its two sides gave the structures before and after it. Those could stop at 0.05 eV/Å, so either may be a shelf and no true minimum.", "top_above_the_reactants_eV": {"covered": {"rev-vdW-DF2": 0.22, "r²SCAN+rVV10": 0.22, "optB88-vdW": 0.28, "RPBE": 0.31, "range": "0.09 eV, 35% of their mean size (0.06 eV without RPBE)"}, "clean": {"rev-vdW-DF2": 0.38, "r²SCAN+rVV10": 0.4, "optB88-vdW": 0.44, "RPBE": 0.46}}, "top_above_the_free_molecule_eV": {"covered": {"rev-vdW-DF2": -1.57, "r²SCAN+rVV10": -1.82, "optB88-vdW": -1.52, "RPBE": 1.41, "range": "3.23 eV, 204% of their mean size (0.30 eV without RPBE)", "signs": "differ, but only by RPBE's"}, "clean": {"rev-vdW-DF2": -1.82, "r²SCAN+rVV10": -2.12, "optB88-vdW": -1.66, "RPBE": 0.68}}, "rise_of_the_top_from_the_clean_face_eV": {"rev-vdW-DF2": 0.25, "r²SCAN+rVV10": 0.29, "optB88-vdW": 0.14, "RPBE": 0.74, "range": "0.60 eV, 169% of their mean size (0.15 eV without RPBE)", "signs": "agree"}, "rates": {"about": "By transition-state theory, at kT/h over the highest in free energy of the top and the two sides, with no tunnelling, diffusion or count of equivalent paths. Where two fragments meet, a constant is per site, and is to be multiplied by both coverages. The adsorbate's atoms vibrate harmonically on a rigid slab, with imaginary modes and those under 50 cm⁻¹ raised to that, which understates the entropy of what is loosely bound. They leave out the layer's own vibrations and the entropy of its arrangements. The products apart have no energy here, so no rise to them is counted.", "°C": [200, 300, 400], "forward": {"rev-vdW-DF2_zero_point_change_to_the_top_eV": -0.14, "rev-vdW-DF2_prefactor_over_the_top_at_300_°C_per_s": "5.6e+12", "log10_rate_constant_per_s": {"rev-vdW-DF2": [11.8, 12.0, 12.2], "r²SCAN+rVV10": [11.8, 12.0, 12.2], "optB88-vdW": [11.1, 11.4, 11.7], "RPBE": [10.8, 11.2, 11.5], "range": [1.0, 0.8, 0.7], "range_without_RPBE": [0.7, 0.6, 0.5]}}, "from_the_gas": {"about": "Of an ideal gas that is trapped at every collision, and then either leaves or takes this step, on 15 sites a nm². It assumes a free way to where the path begins, which may be a ready hole in the layer, so the real chance may be orders of magnitude lower.", "collisions_per_site_and_s_at_10_Pa": [4600.0, 4200.0, 3900.0], "log10_chance_per_collision_if_the_way_in_is_free": {"rev-vdW-DF2": [0.0, 0.0, 0.0], "r²SCAN+rVV10": [0.0, 0.0, 0.0], "optB88-vdW": [0.0, 0.0, 0.0], "RPBE": [-18.3, -15.9, -14.2], "range": [18.3, 15.9, 14.2], "range_without_RPBE": [0.0, 0.0, 0.0]}}}, "in_rev-vdW-DF2": {"apart": {"Mo(PhEt)2*": "C to 1 Mo (×4); C to 3 Mo", "H*": "H to 3 Mo"}, "along_the_path": {"before": {"eV_against_the_top_on_the_structures_mesh": -0.19, "parting_C24–H26_Å": 1.14, "bonded": "C to 1 Mo (×3); C to 2 Mo (×2)"}, "top": {"eV_against_the_top_on_the_structures_mesh": 0.0, "parting_C24–H26_Å": 1.46, "bonded": "C to 1 Mo (×5); H to 1 Mo; C to 2 Mo (×2)"}, "after": {"eV_against_the_top_on_the_structures_mesh": -0.55, "parting_C24–H26_Å": 2.37, "bonded": "C to 1 Mo (×5); H to 3 Mo; C to 2 Mo (×2)"}}, "at_the_top": {"bonds_to_the_slab_Å": {"C24–Mo(s)": [2.44], "H26–Mo(s)": [1.82], "C27–Mo(s)": [2.55], "C28–Mo(s)": [2.33], "C30–Mo(s)": [2.58, 2.66], "C32–Mo(s)": [2.25], "C34–Mo(s)": [2.48, 2.62], "C36–Mo(s)": [2.32]}, "own_bonds_Å": {"C2–C6": 1.53, "Mo1–C9": 2.24, "C6–C9": 1.51, "Mo1–C10": 2.25, "C9–C10": 1.43, "Mo1–C12": 2.25, "C10–C12": 1.43, "Mo1–C14": 2.27, "C12–C14": 1.43, "Mo1–C16": 2.26, "C14–C16": 1.42, "Mo1–C18": 2.25, "C9–C18": 1.43, "C16–C18": 1.43, "C20–C24": 1.51, "Mo1–C27": 2.49, "C24–C27": 1.47, "Mo1–C28": 2.34, "C27–C28": 1.48, "Mo1–C30": 2.36, "C28–C30": 1.46, "Mo1–C32": 2.23, "C30–C32": 1.47, "Mo1–C34": 2.39, "C32–C34": 1.48, "Mo1–C36": 2.32, "C27–C36": 1.48, "C34–C36": 1.47}, "bader_charge_e": -0.98, "bader_charges_e": {"Mo1": 1.1, "C2": 0.03, "C6": 0.07, "C9": -0.11, "C10": -0.14, "C12": -0.13, "C14": -0.13, "C16": -0.13, "C18": -0.14, "C20": 0.03, "C24": -0.09, "C27": -0.17, "C28": -0.29, "C30": -0.23, "C32": -0.32, "C34": -0.25, "C36": -0.3}, "work_function_eV": {"the_layer_alone": 3.9, "with_it": 3.52}, "wavenumbers_cm-1": "880i 36 43 45 76 85 93 99 110 142 151 172 179 191 224 230 234 246 256 289 329 352 360 370 381 399 414 422 460 485 492 512 523 529 545 589 603 612 626 660 710 737 759 773 786 795 811 812 831 860 865 916 927 945 953 971 978 999 1005 1036 1047 1057 1058 1069 1106 1115 1116 1157 1167 1207 1240 1258 1264 1266 1313 1316 1318 1333 1341 1358 1363 1376 1387 1413 1415 1421 1430 1434 1441 1452 1458 1705 2900 2917 2932 2936 2961 2974 2984 2984 2995 2998 3003 3044 3058 3063 3065 3078 3080 3087 3092", "to_the_nearest_spectators_Å": ["H22–H(l) 2.21", "H21–H(l) 2.23"], "structure_Å": "Mo1 0.00 0.00 3.98; C2 -3.92 0.23 4.49; H3 -4.06 -0.76 4.94; H4 -3.57 0.07 3.45; H5 -4.91 0.71 4.43; C6 -2.95 1.10 5.29; H7 -3.39 1.30 6.29; H8 -2.87 2.10 4.81; C9 -1.56 0.56 5.49; C10 -0.46 1.48 5.61; H11 -0.64 2.55 5.48; C12 0.87 1.01 5.79; H13 1.70 1.73 5.82; C14 1.13 -0.39 5.92; H15 2.15 -0.75 6.02; C16 0.04 -1.30 5.83; H17 0.23 -2.38 5.87; C18 -1.29 -0.84 5.62; H19 -2.10 -1.56 5.54; C20 2.51 -2.93 3.19; H21 1.84 -3.65 2.69; H22 3.49 -3.42 3.28; H23 2.12 -2.74 4.21; C24 2.63 -1.64 2.41; H25 3.38 -0.97 2.86; H26 3.62 -2.00 1.40; C27 1.40 -0.89 2.13; C28 1.46 0.58 2.25; H29 2.39 1.05 2.58; C30 0.27 1.40 2.10; H31 0.34 2.47 2.35; C32 -1.06 0.77 2.18; H33 -1.95 1.36 2.40; C34 -1.14 -0.70 2.01; H35 -2.10 -1.16 2.28; C36 0.07 -1.51 2.22; H37 -0.04 -2.55 2.54; Mo(s) 2.52 -1.68 -0.02; Mo(s) 1.59 0.88 -0.05; Mo(s) -1.20 0.90 -0.07; Mo(s) -0.24 -1.71 -0.07; H(l) 5.59 -3.73 2.69; H(l) 0.44 -5.37 2.47"}}, "notes": ["In RPBE the reactant lies above the free molecule at this structure, so barriers and rates from that state mean little there."], "doubts": ["The barrier to getting through the layer from the gas has no estimate here, and may be what limits this step."], "run_times": ["a search for a fragment's layers with the learned potential PET-MAD (226 atoms): 3,383 s on 16 vCPUs (AMD EPYC).", "anneals by molecular dynamics, and relaxations with a learned potential, and not DFT (136 atoms): 85 s on one shared H100.", "relaxations with a learned potential, and not DFT (136 atoms): 2 s on one shared H100.", "rev-vdW-DF2 relaxation of a slab in our DFT code, 4 runs (136 atoms): 460 to 673 s each on 16 vCPUs (AMD EPYC).", "a run of our DFT code that needed more memory, 2 runs (136 to 173 atoms): 253 to 284 s each on 16 vCPUs (AMD EPYC).", "rev-vdW-DF2 single point on a slab in our DFT code, with a search for lower electronic states, 2 runs (136 to 173 atoms): 433 to 1,152 s each on 32 vCPUs (Intel Xeon).", "a search for a fragment's poses with the learned potential PET-MAD (137 atoms): 719 s on 16 vCPUs (AMD EPYC).", "a search for a step's saddles with the learned potential PET-MAD, 2 runs (137 to 173 atoms): 713 to 1,716 s each on 16 vCPUs (AMD EPYC, Intel Xeon).", "a search for a fragment's poses among spectators with the learned potential PET-MAD (173 atoms): 1,163 s on 16 vCPUs (Intel Xeon).", "rev-vdW-DF2 search for a saddle and its ends in our DFT code, with the learned potential PET-MAD choosing the steps (173 atoms): 3,509 s on 16 vCPUs (AMD EPYC).", "r²SCAN+rVV10 single point on a slab in our DFT code, with a search for lower electronic states, 2 runs (136 to 173 atoms): 302 to 423 s each on 16 vCPUs (AMD EPYC).", "optB88-vdW single point on a slab in our DFT code, with a search for lower electronic states, 2 runs (136 to 173 atoms): 105 to 326 s each on 16 vCPUs (AMD EPYC, Intel Xeon).", "RPBE single point on a slab in our DFT code, with a search for lower electronic states, 2 runs (136 to 173 atoms): 75 to 106 s each on 16 vCPUs (AMD EPYC).", "rev-vdW-DF2 single point on a slab in our DFT code, with a search for lower electronic states (136 atoms): 149 s on 16 vCPUs (Intel Xeon).", "rev-vdW-DF2 force constants of an adsorbate by finite differences in our DFT code, 7 runs (173 atoms): 1,207 to 2,570 s each on 16 vCPUs (AMD EPYC, Intel Xeon)."]}